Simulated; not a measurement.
{"material": "In(101) on N-ended TaN(11−21) (ε-TaN structure)", "family": "metal films on conducting carbides and nitrides", "design": {"metal": "In(101)", "substrate": "epsilon-TaN(11-21):N"}, "interface": "In(101) on N-ended TaN(11−21) (ε-TaN structure)", "metal_structure": "body-centred tetragonal", "model": "A clean film on a clean face, at 0 K. It is strained to a common cell with at least six of its atoms to a layer, and never to a smaller one or a multiple of that, even where the two lattices match, so it usually meets the face at many different sites. The work of adhesion is the work to part them, or twice the metal's surface energy if that is less. The contact angle follows from it by the Young–Dupré equation.", "method": "r²SCAN+rVV10 with PAW at 450 eV, in the DFT code. The learned potential PET-MAD searched for the face's reconstruction and the film's placing, and DFT relaxed the lowest that it found, with the ceramic's lower half held and the film's outer layers rigid. There is no dipole correction. Each material's crystal and surface energy, and an insulator's band edges, were calculated once beforehand, and aren't among this design's timed runs.", "check_against_measurements": {"summary": "The work of adhesion was compared with published wetting, mostly read at second hand (Samsonov 1980, Xiao 1996, Nicholas 1998, Frage 2002, and others). Nearly all is of liquid drops, whose works were divided by 0.78, the median ratio of the liquids' measured tensions to the calculated surface energies. Only six pairs on these crystals were scored, too few for a verdict. Changes between Ag, Cu, Co and Ni on TiN were 0.89 J/m² off, against 1.68 for predicting none. The one change of substrate was 2.7 J/m² off, against a single doubtful angle for Co on ZrN, so the least change is supported only for a change of metal. On TiN and TiC, Ag, Cu, Co and Sn came out 0.5 to 1.2 J/m² too high. Pairs that reacted in the laboratory or were disputed were left out, though some are allowed here, such as Co on TiC. The angle was not scored, and the height is unchecked. Those six are all on the rock salt structure. Two that were found later, Cu on Mo₂C and Ag on Ti₂SnC, were missed by 0.1 and 0.2 J/m². The second was calculated to wet fully, so its value is just twice silver's surface energy. The other structures are unchecked, as are films of Sb, Bi and compounds.", "properties": {"work of adhesion": {"bar": "missed, with an error in a change of 1.30 J/m² where at most 0.45 was allowed, on 4 independent changes where 8 were needed", "least_change_taken_as_resolved": "1.5 J/m²"}}}, "warnings": ["This face's ending names its highest atoms, or an ionic crystal's highest cation, which needn't make up its whole outer plane."], "caution": "Some of these results are doubtful; see the notes after them.", "work_of_adhesion_J_per_m2": 1.03, "work_to_part_J_per_m2": 1.42, "work_to_part_before_sides_relax_J_per_m2": 1.79, "work_to_part_by_PET_MAD_J_per_m2": 1.01, "given_back_as_sides_relax_J_per_m2": {"film": 0.22, "ceramic": 0.15}, "contact_angle_degrees": 0, "metal_surface_energy_J_per_m2": 0.52, "ceramic_surface_energy_mean_of_both_faces_J_per_m2": 3.29, "first_layer_above_highest_ceramic_atom_angstrom": 1.88, "first_layer_to_nearest_ceramic_atom": {"In–Ta": {"least_angstrom": 2.91, "mean_angstrom": 3.11, "film_atoms": 11, "film_atoms_near_the_least": 8, "near_means_within_angstrom": 0.35}, "In–N": {"least_angstrom": 2.28, "mean_angstrom": 2.92, "film_atoms": 11, "film_atoms_near_the_least": 5, "near_means_within_angstrom": 0.35}}, "in_the_top_angstrom_of_a_cell_of_the_bare_face": "2 N and 1 Ta", "area_angstrom2": 105.0, "film_principal_strains": [0.0172, -0.0121], "angle_as_laid_between_film_shortest_in_plane_bond_and_face_shortest_repeat_degrees": 9.6, "k_mesh": [4, 2, 1], "crystals": ["TaN is indexed in P-62m, with a = 5.189 Å, c = 2.904 Å, as DFT relaxed it. It started from the Crystallography Open Database's entry 2106407, which PET-MAD relaxed first."], "structure_relaxed_by_PET_MAD": {"cell_angstrom": [[5.946, 0.0, 0.0], [2.537, 17.658, 0.0], [0.0, 0.0, 29.979]], "elements": ["Ta", "Ta", "Ta", "N", "N", "N", "N", "N", "N", "N", "N", "N", "Ta", "Ta", "Ta", "Ta", "Ta", "Ta", "Ta", "Ta", "Ta", "N", "N", "N", "N", "N", "N", "N", "N", "N", "Ta", "Ta", "Ta", "Ta", "Ta", "Ta", "Ta", "Ta", "Ta", "N", "N", "N", "N", "N", "N", "N", "N", "N", "Ta", "Ta", "Ta", "Ta", "Ta", "Ta", "Ta", "Ta", "Ta", "N", "N", "N", "N", "N", "N", "N", "N", "N", "Ta", "Ta", "Ta", "Ta", "Ta", "Ta", "Ta", "Ta", "Ta", "N", "N", "N", "N", "N", "N", "N", "N", "N", "Ta", "Ta", "Ta", "Ta", "Ta", "Ta", "In", "In", "In", "In", "In", "In", "In", "In", "In", "In", "In", "In", "In", "In", "In", "In", "In", "In", "In", "In", "In", "In", "In", "In", "In", "In", "In", "In", "In", "In", "In", "In", "In", "In", "In", "In", "In", "In", "In", "In", "In", "In", "In", "In"], "positions_angstrom": [[6.708, 13.125, 13.74], [4.979, 1.447, 13.731], [5.952, 7.307, 13.73], [3.721, 16.035, 13.648], [2.06, 4.244, 13.629], [2.965, 10.097, 13.598], [6.308, 14.995, 14.017], [4.645, 3.298, 14.167], [6.075, 9.075, 14.515], [6.217, 17.666, 13.251], [4.538, 5.94, 13.262], [5.408, 11.677, 13.255], [7.719, 16.074, 13.064], [6.018, 4.311, 13.105], [6.907, 10.129, 13.111], [3.373, 12.054, 13.058], [1.642, 0.29, 13.082], [2.507, 6.15, 13.071], [4.794, 15.012, 12.296], [3.088, 3.244, 12.225], [3.903, 9.141, 12.146], [7.602, 11.852, 11.765], [5.887, 0.065, 11.756], [6.73, 5.942, 11.759], [6.54, 15.666, 11.344], [4.861, 3.906, 11.358], [5.704, 9.788, 11.361], [3.942, 13.366, 11.43], [2.221, 1.588, 11.42], [3.061, 7.456, 11.408], [7.814, 13.886, 11.14], [6.105, 2.12, 11.151], [6.946, 7.996, 11.151], [5.539, 11.92, 11.135], [3.825, 0.155, 11.136], [4.678, 6.039, 11.137], [3.393, 16.67, 10.224], [1.705, 4.894, 10.223], [2.555, 10.776, 10.225], [6.176, 13.459, 9.768], [4.484, 1.687, 9.768], [5.33, 7.573, 9.768], [5.161, 17.325, 9.424], [3.47, 5.553, 9.424], [4.315, 11.439, 9.424], [2.493, 15.014, 9.424], [0.802, 3.241, 9.424], [1.648, 9.128, 9.424], [4.092, 13.577, 9.216], [2.4, 1.805, 9.216], [3.246, 7.691, 9.216], [6.356, 15.539, 9.216], [4.664, 3.767, 9.216], [5.51, 9.653, 9.216], [7.059, 12.441, 8.24], [5.368, 0.669, 8.24], [6.214, 6.555, 8.24], [4.784, 15.069, 7.776], [3.093, 3.297, 7.776], [3.938, 9.183, 7.776], [2.9, 13.083, 7.514], [1.209, 1.311, 7.514], [2.055, 7.197, 7.514], [7.015, 16.646, 7.514], [5.324, 4.874, 7.514], [6.17, 10.76, 7.514], [2.683, 15.224, 7.27], [0.992, 3.452, 7.27], [1.837, 9.338, 7.27], [4.927, 17.165, 7.268], [3.236, 5.393, 7.268], [4.081, 11.279, 7.268], [5.708, 14.0, 6.273], [4.017, 2.227, 6.273], [4.863, 8.114, 6.273], [3.295, 16.781, 5.946], [1.604, 5.009, 5.946], [2.45, 10.895, 5.946], [7.468, 14.719, 5.5], [5.776, 2.947, 5.5], [6.622, 8.833, 5.5], [4.743, 12.358, 5.503], [3.052, 0.586, 5.503], [3.898, 6.472, 5.503], [2.627, 12.909, 5.502], [0.936, 1.137, 5.502], [1.782, 7.023, 5.502], [7.224, 16.893, 5.502], [5.533, 5.121, 5.502], [6.379, 11.007, 5.502], [12.666, 15.156, 16.282], [9.282, 13.411, 15.629], [12.059, 12.067, 16.526], [12.856, 18.14, 16.451], [9.792, 16.339, 15.997], [11.651, 21.761, 15.706], [9.9, 19.35, 15.69], [11.088, 24.964, 15.815], [14.24, 23.416, 16.452], [8.752, 10.428, 15.943], [13.792, 26.594, 16.607], [9.686, 13.4, 18.758], [7.016, 11.593, 19.261], [9.978, 10.216, 19.206], [9.532, 16.583, 19.143], [12.559, 14.893, 19.241], [9.482, 19.711, 18.705], [12.426, 18.272, 19.295], [9.733, 22.803, 19.085], [12.6, 21.41, 18.792], [9.91, 25.977, 18.734], [12.706, 24.58, 19.137], [11.752, 13.402, 21.779], [8.819, 11.797, 21.779], [11.832, 10.192, 21.779], [11.673, 16.613, 21.779], [8.739, 15.008, 21.779], [11.594, 19.823, 21.779], [8.66, 18.218, 21.779], [11.514, 23.034, 21.779], [8.581, 21.429, 21.779], [11.435, 26.245, 21.779], [14.448, 24.639, 21.779], [10.529, 15.008, 24.479], [7.595, 13.402, 24.479], [10.608, 11.797, 24.479], [10.45, 18.218, 24.479], [7.516, 16.613, 24.479], [10.37, 21.429, 24.479], [13.383, 19.824, 24.479], [10.291, 24.639, 24.479], [13.304, 23.034, 24.479], [7.675, 10.192, 24.479], [13.224, 26.245, 24.479]]}, "structure_relaxed_by_DFT": {"cell_angstrom": [[5.946, 0.0, 0.0], [2.537, 17.658, 0.0], [0.0, 0.0, 29.979]], "elements": ["Ta", "Ta", "Ta", "N", "N", "N", "N", "N", "N", "N", "N", "N", "Ta", "Ta", "Ta", "Ta", "Ta", "Ta", "Ta", "Ta", "Ta", "N", "N", "N", "N", "N", "N", "N", "N", "N", "Ta", "Ta", "Ta", "Ta", "Ta", "Ta", "Ta", "Ta", "Ta", "N", "N", "N", "N", "N", "N", "N", "N", "N", "Ta", "Ta", "Ta", "Ta", "Ta", "Ta", "Ta", "Ta", "Ta", "N", "N", "N", "N", "N", "N", "N", "N", "N", "Ta", "Ta", "Ta", "Ta", "Ta", "Ta", "Ta", "Ta", "Ta", "N", "N", "N", "N", "N", "N", "N", "N", "N", "Ta", "Ta", "Ta", "Ta", "Ta", "Ta", "In", "In", "In", "In", "In", "In", "In", "In", "In", "In", "In", "In", "In", "In", "In", "In", "In", "In", "In", "In", "In", "In", "In", "In", "In", "In", "In", "In", "In", "In", "In", "In", "In", "In", "In", "In", "In", "In", "In", "In", "In", "In", "In", "In"], "positions_angstrom": [[6.658, 13.129, 13.714], [4.944, 1.408, 13.714], [5.829, 7.22, 13.723], [3.744, 16.061, 13.624], [2.11, 4.267, 13.598], [2.914, 10.161, 13.634], [6.307, 15.037, 13.985], [4.721, 3.292, 14.171], [5.506, 9.132, 14.014], [6.229, 17.605, 13.226], [4.558, 5.796, 13.205], [5.392, 11.692, 13.209], [7.724, 16.048, 13.036], [6.054, 4.245, 13.069], [6.884, 10.142, 13.038], [3.345, 12.074, 13.08], [1.648, 0.316, 13.095], [2.515, 6.189, 13.073], [4.804, 15.008, 12.278], [3.118, 3.234, 12.212], [3.972, 9.111, 12.288], [7.607, 11.855, 11.77], [5.906, 0.093, 11.781], [6.766, 5.961, 11.776], [6.54, 15.67, 11.319], [4.866, 3.902, 11.319], [5.701, 9.777, 11.32], [3.931, 13.363, 11.399], [2.231, 1.587, 11.392], [3.093, 7.475, 11.4], [7.807, 13.876, 11.126], [6.111, 2.109, 11.13], [6.965, 7.984, 11.127], [5.536, 11.922, 11.129], [3.839, 0.153, 11.132], [4.698, 6.034, 11.125], [3.382, 16.677, 10.222], [1.698, 4.9, 10.219], [2.541, 10.785, 10.222], [6.176, 13.459, 9.768], [4.484, 1.687, 9.768], [5.33, 7.573, 9.768], [5.161, 17.325, 9.424], [3.47, 5.553, 9.424], [4.315, 11.439, 9.424], [2.493, 15.014, 9.424], [0.802, 3.241, 9.424], [1.648, 9.128, 9.424], [4.092, 13.577, 9.216], [2.4, 1.805, 9.216], [3.246, 7.691, 9.216], [6.356, 15.539, 9.216], [4.664, 3.767, 9.216], [5.51, 9.653, 9.216], [7.059, 12.441, 8.24], [5.368, 0.669, 8.24], [6.214, 6.555, 8.24], [4.784, 15.069, 7.776], [3.093, 3.297, 7.776], [3.938, 9.183, 7.776], [2.9, 13.083, 7.514], [1.209, 1.311, 7.514], [2.055, 7.197, 7.514], [7.015, 16.646, 7.514], [5.324, 4.874, 7.514], [6.17, 10.76, 7.514], [2.683, 15.224, 7.27], [0.992, 3.452, 7.27], [1.837, 9.338, 7.27], [4.927, 17.165, 7.268], [3.236, 5.393, 7.268], [4.081, 11.279, 7.268], [5.708, 14.0, 6.273], [4.017, 2.227, 6.273], [4.863, 8.114, 6.273], [3.295, 16.781, 5.946], [1.604, 5.009, 5.946], [2.45, 10.895, 5.946], [7.468, 14.719, 5.5], [5.776, 2.947, 5.5], [6.622, 8.833, 5.5], [4.743, 12.358, 5.503], [3.052, 0.586, 5.503], [3.898, 6.472, 5.503], [2.627, 12.909, 5.502], [0.936, 1.137, 5.502], [1.782, 7.023, 5.502], [7.224, 16.893, 5.502], [5.533, 5.121, 5.502], [6.379, 11.007, 5.502], [12.709, 15.176, 16.216], [9.27, 13.376, 15.686], [12.069, 12.041, 16.442], [13.267, 18.151, 16.525], [9.918, 16.285, 15.965], [11.738, 21.834, 15.694], [10.134, 19.361, 15.662], [11.216, 25.065, 15.726], [14.357, 23.543, 16.378], [8.823, 10.392, 16.007], [14.152, 26.74, 16.309], [9.567, 13.523, 18.81], [6.779, 11.804, 19.219], [9.709, 10.268, 19.079], [9.189, 16.7, 19.028], [12.346, 15.056, 19.152], [9.152, 19.933, 18.582], [11.898, 18.356, 19.065], [9.43, 22.99, 19.063], [12.287, 21.505, 18.888], [9.372, 26.221, 19.081], [12.243, 24.759, 18.784], [11.599, 13.452, 21.667], [8.666, 11.847, 21.667], [11.678, 10.241, 21.667], [11.52, 16.662, 21.667], [8.586, 15.057, 21.667], [11.44, 19.873, 21.667], [8.507, 18.268, 21.667], [11.361, 23.084, 21.667], [8.427, 21.478, 21.667], [11.282, 26.294, 21.667], [14.294, 24.689, 21.667], [10.376, 15.057, 24.366], [7.442, 13.452, 24.366], [10.455, 11.847, 24.366], [10.296, 18.268, 24.366], [7.363, 16.662, 24.366], [10.217, 21.478, 24.366], [13.23, 19.873, 24.366], [10.138, 24.689, 24.366], [13.15, 23.084, 24.366], [7.522, 10.241, 24.366], [13.071, 26.294, 24.366]]}, "work_of_adhesion_is_capped": "The calculated work to part is larger than the metal's own work of cohesion, so the work of adhesion is the latter. The work to part is the interface's, and a margin of under about 0.1 J/m² doesn't settle which would break first.", "notes_on_the_results": {"warnings": ["The first layer's atoms have moved sideways against one another by 0.7 Å in rms, so that layer has turned or rearranged under the rest of the film, and the results are for that structure. In PET-MAD this placing takes 1.01 J/m² to part, against a median of 0.99 for all 16.", "Relaxed from where they part, the two sides would give 1.50 J/m². The work to part is less, since a side lies lower when it's relaxed as it was first made."]}, "run_times": ["search of a film's placings with PET-MAD (134 atoms): 158 s on 16 vCPUs (AMD EPYC).", "r²SCAN+rVV10 relaxation of a slab, 5 runs (44 to 134 atoms): 30 to 1,003 s each on 16 vCPUs (AMD EPYC)."]}